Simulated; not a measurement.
{"formula": "SnGe7Te8", "space_group": "R3m", "property": "surface energy and band edges", "of": {"face": "(1 1 -2 0)", "termination": "half a plane of Ge4Te4, with SnGe3Te4 at 2.09 Å beneath it as cut"}, "method": {"name": "r²SCAN+rVV10 on a slab, with HSE06 for the band edges that are marked so", "program": "dft", "known_error": "In our tests on ten faces, ionisation energies were on average 0.4 eV off in HSE06 and 0.8 in r²SCAN, and up to 1.1 and 1.7 too low (MgO), and seven faces' affinities 0.3 and 0.4 eV off on average, and up to 0.9 and 1.2; the surface energy is untested."}, "notes": ["The cut leaves half of one plane on each side, and a face that ends in a whole plane can have very different values.", "The slab is bare and stoichiometric. A learned potential (PET-OMat) chose its cut and starting positions, from which r²SCAN+rVV10 relaxed it, with its middle held. A reconstruction may have been missed.", "The remaining notes are on the crystal's structure and ground state.", "The ground state's two gaps alone don't show whether spin–orbit coupling has inverted the bands."], "caution": "Some of these results are doubtful; see the notes after them.", "values": {"surface_energy_J_per_m2": 0.45, "ionisation_energy_eV": 4.41, "electron_affinity_eV": 4.04, "ionisation_energy_hse06_eV": 4.46, "electron_affinity_hse06_eV": 3.91, "gap_at_face_eV": 0.37, "tensile_surface_stress_averaged_over_directions_N_per_m": 0.2, "outer_atoms_move_out_from_slab_middle_A": {"Te": 0.0, "Ge": -0.36}}, "structure": {"cell": {"a": 8.415, "c": 21.837}, "sites": [["Sn", "3a", 0, 0, 0], ["Ge", "3a", 0, 0, 0.4979], ["Ge", "9b", 0.1672, 0.8328, 0.3267], ["Ge", "9b", 0.1662, 0.8338, 0.8279], ["Te", "3a", 0, 0, 0.2611], ["Te", "3a", 0, 0, 0.7614], ["Te", "9b", 0.1619, 0.8381, 0.5923], ["Te", "9b", 0.1685, 0.8315, 0.0964]], "relaxed_in": "r²SCAN+rVV10", "starting_structure": "an ordered model of a disordered alloy, made by putting other elements into a structure from the Materials Project or the Crystallography Open Database and relaxing it with the learned potential PET-OMat", "slab": {"atoms": 80, "thickness_A": 21.0, "surface_cell": {"a": 8.75, "b": 12.14, "gamma": 86.9}}}, "ground_state": {"method": "r²SCAN+rVV10", "program": "dft", "energy_above_hull_meV_per_atom": 30, "magnetic_order": "none"}, "notes_on_the_results": {"notes": ["The cut breaks 5.7 Ge–Te (2.82 to 2.83 Å) and 1.9 Sn–Te (2.98 Å) bonds per nm², besides 7.5 Ge–Te (3.26 to 3.30 Å) contacts, for the two new faces together.", "The values leave out spin–orbit coupling, which takes the crystal's gap from 0.37 to 0.35 eV, and can move both band edges. If it inverts the bands, the real face may have states that cross the gap.", "Another cut of this face gives 0.48 J/m², as the mean of its two sides.", "The remaining notes are on the crystal's structure and ground state.", "In r²SCAN+rVV10, a gap as narrow as this crystal's is often half the real one, or less."]}, "run_times": {"this_property": ["The learned potential PET-OMat, first guess at the structure, which DFT may not use (16 atoms): 10 s on 4 vCPUs (Intel Xeon).", "The learned potential PET-OMat, screening and relaxations of candidate slabs, 5 runs (at most 128 atoms): from 44 s (1 face) to 3.5 min (13 faces) on 16 vCPUs, summing to 7.8 min.", "r²SCAN+rVV10 single point, 29 runs: from 15 s (48 atoms, 4 k-points, cell with vacuum) to 6.6 min (96 atoms, 28 k-points, cell with vacuum) on 16 vCPUs, summing to 48 min.", "r²SCAN+rVV10 single point, 6 runs: from 32 s (16 atoms, 80 k-points) to 2.8 min (32 atoms, 40 k-points) on 4 vCPUs, summing to 8.1 min.", "r²SCAN+rVV10 relaxation in a fixed cell (48 atoms, 9 k-points, cell with vacuum, 5 steps): 6 s on one H100 GPU.", "r²SCAN+rVV10 relaxation in a fixed cell, 7 runs (cell with vacuum): from 58 s (48 atoms, 9 k-points, 5 steps) to 3.3 min (80 atoms, 9 k-points, 6 steps) on 16 vCPUs (AMD EPYC), summing to 14 min.", "r²SCAN+rVV10 single point with band energies, 4 runs (80 atoms, cell with vacuum): from 4.2 min (12 k-points, bands at 17 k-points) to 5.0 min (8 k-points, bands at 15 k-points) on 16 vCPUs, summing to 18 min.", "r²SCAN+rVV10 single point with band energies (16 atoms, 50 k-points, bands at 1 k-point): 17 s on 4 vCPUs (AMD EPYC).", "HSE06 single point with band energies (16 atoms, 50 k-points, bands at 3 k-points): 63 s on 16 vCPUs (AMD EPYC).", "HSE06 single point, 4 runs (48 atoms, 4 k-points, cell with vacuum): 31 to 87 min each on 32 vCPUs (AMD EPYC), summing to 4.2 h.", "Together these used 158 vCPU-hours and 6 s of an H100.", "These runs were for 9 cuts of its faces together."]}}